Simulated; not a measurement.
{"material": "Y₅Si₃ on AlP(001)", "family": "metallic compounds on III–V and II–VI semiconductors", "design": {"semiconductor": "AlP", "face": "(001)", "contact": "Y5Si3"}, "name": "Y₅Si₃ on AlP(001)", "semiconductor": "AlP", "semiconductor_face": "(001)", "contact": "Y5Si3", "contact_structure": "Mn₅Si₃ type", "contact_space_group": "P6_3/mcm", "spin": "none, so any magnetic order is left out", "terminating_element": null, "segregated_element": null, "method": "Periodic cells of alternating semiconductor and contact, each with two interfaces and its own orientation of the contact, which takes the strain. The learned potential PET-MAD chose each cell's endings and arrangement. Our DFT code then relaxed all but the semiconductor's middle in r²SCAN (PAW, 480 eV). A barrier joins r²SCAN's Fermi level to the bulk's HSE06 band edges through the electrostatic potential in that middle, with spin–orbit coupling in the valence edge. It and the interface energy are means of the cell's two interfaces. The interface energy is against the bulk semiconductor and the strained contact, whose strain energy is the learned potential's, at the chemical potentials given, which are in the middle of any range that is left free, and against the pure element for any added atoms. That with no reservoir has each cell at the potentials that favour it least, of those that the two crystals allow. A relaxation has settled once its forces are under 0.12 eV/Å and the next step promises under 0.03 eV, or once they are under 0.35 eV/Å and two steps have gained under 0.03 eV.", "check_against_measurements": {"summary": "This method failed its comparison with measurements on such contacts. Against 47 published barriers of cleanly laid contacts on III–V crystals, nearly all pure metals and two on an antimony-covered face, it was 0.30 eV off (root mean square), and 0.19 eV too low on average. The difference between two contacts on one crystal was 0.22 eV off, which is worse than the 0.17 eV of predicting none, though the difference between two semiconductors under one metal did beat that. These compounds, the ordered alloys and interface energies are unchecked. So these values are this method's, and aren't known to be a real contact's.", "properties": {}}, "notes": ["every interface is clean and at 0 K; the search lets the outer 3 to 4 Å of each crystal mix, which for a reactive metal can take up most or all of the contact, as that may be only 11 Å thick", "the search is short and can miss the lowest arrangement, and the barriers have no image lowering or band bending", "the k-mesh is shifted to leave out the zone's centre, so states at a band's very edge aren't sampled; a negative barrier means that the Fermi level lies in the band, and its size is rough", "VASP supplied the band edges' small steps from the k-mesh to the true extrema, and the spin–orbit shift"], "caution": "Some of these results are doubtful; see the notes after them.", "electron_barrier_eV": 0.36, "hole_barrier_eV": 1.9, "hse06_band_gap_eV": 2.26, "interface_energy_J_per_m2": -0.12, "interface_energy_with_no_reservoir_J_per_m2": 0.67, "values_are": "means over the cells", "cells_without_a_result": 0, "barrier_standard_error_eV": 0.14, "barrier_standard_error_is": "from the 0.14 eV by which such a contact's cells usually scatter", "chemical_potentials_against_the_elements_eV": {"Al": -0.75, "P": -0.75, "Y": -0.65, "Si": -1.08}, "cells": [{"contact_face": "(11-21)", "contact_strains_percent": [5.7, 0.9], "area_angstrom2": 119.8, "formula": "Al64P72Si18Y39", "electron_barrier_eV": 0.36, "hole_barrier_eV": 1.9, "interface_energy_J_per_m2": -0.12, "rough_electron_barriers_at_the_semiconductors_upper_and_lower_faces_from_the_field_in_its_middle_eV": [0.44, 0.28], "k_mesh": [2, 2, 1], "largest_force_eV_per_angstrom": 0.05, "relaxation_settled": true, "thickest_mixed_layer_angstrom": 1.8, "contact_atoms": 57, "contact_atoms_over_3.6_angstrom_from_the_semiconductors": 30, "structure_from_the_learned_potential": {"lattice_angstrom": [[7.738, 7.738, 0.0], [-7.738, 7.738, 0.0], [0.045, -2.207, 35.542]], "species": ["Si", "Y", "Y", "Si", "Si", "Si", "Y", "Y", "Y", "Y", "Y", "P", "Y", "P", "P", "Y", "Y", "P", "P", "P", "P", "P", "Y", "Al", "Al", "Al", "Al", "Al", "Al", "Al", "Al", "P", "P", "P", "P", "P", "P", "P", "P", "Al", "Al", "Al", "Al", "Al", "Al", "Al", "Al", "P", "P", "P", "P", "P", "P", "P", "P", "Al", "Al", "Al", "Al", "Al", "Al", "Al", "Al", "P", "P", "P", "P", "P", "P", "P", "P", "Al", "Al", "Al", "Al", "Al", "Al", "Al", "Al", "P", "P", "P", "P", "P", "P", "P", "P", "Al", "Al", "Al", "Al", "Al", "Al", "Al", "Al", "P", "P", "P", "P", "P", "P", "P", "P", "Al", "Al", "Al", "Al", "Al", "Al", "Al", "Al", "P", "P", "P", "P", "P", "P", "P", "P", "Al", "Al", "Al", "Al", "Al", "Al", "Al", "Al", "P", "P", "P", "P", "P", "P", "P", "P", "Al", "Al", "Al", "Al", "Al", "Al", "Al", "Al", "P", "P", "Y", "P", "P", "P", "P", "P", "P", "Y", "Y", "Y", "Y", "Y", "Y", "Y", "Si", "Si", "Y", "Y", "Si", "Si", "Si", "Si", "Y", "Y", "Y", "Y", "Y", "Y", "Y", "Y", "Si", "Si", "Si", "Y", "Y", "Si", "Si", "Si", "Y", "Y", "Y", "Y", "Y", "Y", "Y", "Y", "Si", "Si"], "cartesian_positions_angstrom": [[-3.867, 11.519, -13.932], [-0.653, 9.506, -13.726], [-7.075, 9.498, -13.731], [-3.872, 7.722, -13.82], [-0.914, 4.366, -13.494], [0.921, 12.1, -13.503], [3.873, 12.39, -13.157], [-1.996, 11.978, -11.758], [1.994, 4.243, -11.76], [5.976, 7.925, -11.235], [1.767, 7.925, -11.238], [-0.477, 9.619, -10.892], [-2.012, 7.346, -11.612], [3.87, 5.978, -10.431], [-0.078, 13.622, -10.218], [-5.726, 7.343, -11.61], [-1.555, 3.7, -10.75], [-3.865, 9.661, -10.606], [-3.868, 5.676, -10.307], [3.872, 9.77, -10.787], [0.483, 1.881, -10.897], [0.077, 5.889, -10.218], [1.56, 11.441, -10.759], [2.001, 5.783, -8.804], [5.738, 5.78, -8.802], [-2.078, 9.674, -9.08], [2.086, 1.935, -9.083], [-2.666, 1.893, -8.491], [2.66, 9.635, -8.498], [-5.818, 5.932, -8.759], [-1.918, 5.935, -8.756], [-1.954, 7.867, -7.51], [-5.784, 7.867, -7.513], [-1.86, 3.914, -7.572], [-1.966, 11.536, -7.572], [1.9, 7.69, -7.481], [1.863, 11.652, -7.568], [1.966, 3.798, -7.575], [5.84, 7.689, -7.481], [0.028, 0.009, -6.126], [0.051, 3.863, -6.155], [-3.866, 3.85, -6.209], [-3.868, 7.752, -6.115], [3.869, 3.857, -6.145], [3.87, 7.746, -6.138], [-0.027, 7.747, -6.126], [-0.049, 11.601, -6.153], [0.0, 1.935, -4.788], [0.0, 5.804, -4.788], [-3.869, 5.804, -4.788], [-3.869, 9.673, -4.788], [3.869, 5.804, -4.788], [3.869, 9.673, -4.788], [0.0, 9.673, -4.788], [0.0, 13.542, -4.788], [1.935, 13.542, -3.42], [1.935, 1.935, -3.42], [5.804, 9.673, -3.42], [-1.935, 5.804, -3.42], [-1.935, 9.673, -3.42], [-1.935, 13.542, -3.42], [1.935, 5.804, -3.42], [1.935, 9.673, -3.42], [-5.804, 7.738, -2.052], [1.935, 3.869, -2.052], [-1.935, 3.869, -2.052], [-1.935, 7.738, -2.052], [-1.935, 11.608, -2.052], [5.804, 7.738, -2.052], [1.935, 7.738, -2.052], [1.935, 11.608, -2.052], [-3.869, 3.869, -0.684], [-3.869, 7.738, -0.684], [0.0, 0.0, -0.684], [0.0, 3.869, -0.684], [0.0, 7.738, -0.684], [0.0, 11.608, -0.684], [3.869, 3.869, -0.684], [3.869, 7.738, -0.684], [-3.869, 5.804, 0.684], [-3.869, 9.673, 0.684], [0.0, 1.935, 0.684], [0.0, 5.804, 0.684], [0.0, 9.673, 0.684], [0.0, 13.542, 0.684], [3.869, 5.804, 0.684], [3.869, 9.673, 0.684], [5.804, 9.673, 2.052], [-1.935, 5.804, 2.052], [-5.804, 5.804, 2.052], [1.935, 1.935, 2.052], [1.935, 5.804, 2.052], [1.935, 9.673, 2.052], [-1.935, 9.673, 2.052], [5.804, 5.804, 2.052], [-1.935, 3.869, 3.42], [-1.935, 7.738, 3.42], [-5.804, 7.738, 3.42], [1.935, 3.869, 3.42], [1.935, 7.738, 3.42], [1.935, 11.608, 3.42], [-1.935, 11.608, 3.42], [5.804, 7.738, 3.42], [0.0, 0.0, 4.788], [0.0, 3.869, 4.788], [-3.869, 3.869, 4.788], [-3.869, 7.738, 4.788], [3.869, 3.869, 4.788], [3.869, 7.738, 4.788], [0.0, 7.738, 4.788], [0.0, 11.608, 4.788], [-0.02, 1.936, 6.183], [-0.022, 5.793, 6.194], [-3.814, 5.808, 6.158], [-3.849, 9.671, 6.151], [3.778, 5.782, 6.141], [3.875, 9.687, 6.136], [0.031, 9.682, 6.186], [0.003, 13.551, 6.249], [-2.064, 13.487, 7.469], [1.951, 1.952, 7.472], [-1.974, 1.981, 7.525], [-1.922, 9.688, 7.511], [2.046, 13.467, 7.524], [1.993, 9.689, 7.534], [1.888, 5.791, 7.576], [-1.927, 5.785, 7.592], [5.63, 7.735, 8.814], [-5.707, 7.749, 8.857], [1.994, 7.764, 8.908], [-1.827, 7.782, 8.914], [1.918, 3.811, 8.943], [-1.919, 11.591, 8.937], [-2.064, 3.858, 9.002], [2.068, 11.588, 8.983], [-0.08, 14.516, 9.28], [-0.093, 3.922, 10.262], [-3.681, 7.702, 10.302], [0.107, 11.532, 10.266], [-3.863, 11.613, 10.305], [3.836, 7.698, 10.415], [0.101, 7.929, 10.321], [3.853, 11.456, 10.633], [-0.189, 13.644, 11.402], [0.388, 5.871, 11.436], [-6.436, 8.353, 11.58], [-3.975, 9.659, 11.728], [-3.948, 5.942, 11.828], [0.205, 9.796, 11.891], [3.834, 9.398, 12.074], [3.94, 5.585, 12.062], [-0.484, 2.548, 12.181], [1.895, 3.743, 13.05], [5.836, 7.475, 13.02], [1.881, 7.403, 13.072], [-1.878, 11.103, 13.065], [-1.51, 5.577, 13.233], [1.479, 13.281, 13.445], [-3.813, 8.04, 14.148], [-6.767, 8.18, 14.501], [-0.897, 8.188, 14.503], [1.58, 10.34, 14.642], [-1.339, 2.708, 14.851], [-3.798, 4.507, 15.014], [3.94, 8.254, 15.393], [-0.801, 12.594, 15.374], [0.921, 4.954, 15.442], [3.93, 5.215, 15.61], [-1.903, 9.822, 16.609], [-5.736, 9.824, 16.637], [6.677, 7.692, 16.524], [1.165, 7.784, 16.551], [-5.762, 5.726, 16.744], [-1.867, 5.807, 16.703], [3.915, 10.384, 17.504], [0.93, 10.589, 17.774], [-0.802, 2.819, 17.831], [3.928, 7.211, 17.822], [-1.389, 12.882, 18.529], [1.466, 5.144, 18.513], [-3.823, 11.078, 18.526], [-0.732, 7.258, 18.907], [-6.907, 7.255, 18.895], [-3.821, 7.454, 19.342], [-1.776, 4.346, 20.128], [1.866, 12.076, 20.122], [-1.306, 9.993, 20.077], [1.402, 2.255, 20.089], [2.074, 8.355, 19.894], [5.771, 8.362, 19.894], [3.912, 4.564, 21.331], [1.001, 4.862, 21.558], [-0.918, 12.607, 21.551]]}, "structure_relaxed_in_r2scan": {"lattice_angstrom": [[7.738, 7.738, 0.0], [-7.738, 7.738, 0.0], [0.082, -2.312, 35.487]], "species": ["Si", "Y", "Y", "Si", "Si", "Si", "Y", "Y", "Y", "Y", "Y", "P", "Y", "P", "P", "Y", "Y", "P", "P", "P", "P", "P", "Y", "Al", "Al", "Al", "Al", "Al", "Al", "Al", "Al", "P", "P", "P", "P", "P", "P", "P", "P", "Al", "Al", "Al", "Al", "Al", "Al", "Al", "Al", "P", "P", "P", "P", "P", "P", "P", "P", "Al", "Al", "Al", "Al", "Al", "Al", "Al", "Al", "P", "P", "P", "P", "P", "P", "P", "P", "Al", "Al", "Al", "Al", "Al", "Al", "Al", "Al", "P", "P", "P", "P", "P", "P", "P", "P", "Al", "Al", "Al", "Al", "Al", "Al", "Al", "Al", "P", "P", "P", "P", "P", "P", "P", "P", "Al", "Al", "Al", "Al", "Al", "Al", "Al", "Al", "P", "P", "P", "P", "P", "P", "P", "P", "Al", "Al", "Al", "Al", "Al", "Al", "Al", "Al", "P", "P", "P", "P", "P", "P", "P", "P", "Al", "Al", "Al", "Al", "Al", "Al", "Al", "Al", "P", "P", "Y", "P", "P", "P", "P", "P", "P", "Y", "Y", "Y", "Y", "Y", "Y", "Y", "Si", "Si", "Y", "Y", "Si", "Si", "Si", "Si", "Y", "Y", "Y", "Y", "Y", "Y", "Y", "Y", "Si", "Si", "Si", "Y", "Y", "Si", "Si", "Si", "Y", "Y", "Y", "Y", "Y", "Y", "Y", "Y", "Si", "Si"], "cartesian_positions_angstrom": [[-3.843, 11.578, -13.87], [-0.851, 9.613, -13.74], [-6.956, 9.593, -13.76], [-3.86, 7.852, -13.78], [-0.762, 4.522, -13.513], [0.754, 12.296, -13.526], [3.887, 12.586, -13.242], [-2.015, 12.026, -11.644], [2.055, 4.227, -11.623], [5.955, 8.017, -11.312], [1.763, 8.017, -11.36], [-0.517, 9.679, -10.931], [-2.058, 7.421, -11.495], [3.866, 6.111, -10.36], [-0.055, 13.602, -10.241], [-5.728, 7.391, -11.543], [-1.669, 3.624, -10.972], [-3.877, 9.694, -10.46], [-3.874, 5.555, -10.349], [3.87, 9.755, -12.731], [0.506, 1.92, -10.933], [0.059, 5.864, -10.266], [1.669, 11.364, -10.979], [1.937, 5.859, -8.79], [5.79, 5.855, -8.782], [-2.026, 9.704, -9.034], [2.016, 1.944, -9.031], [-2.564, 1.846, -8.745], [2.563, 9.568, -8.768], [-5.839, 5.816, -8.768], [-1.889, 5.821, -8.771], [-1.943, 7.813, -7.56], [-5.794, 7.803, -7.55], [-1.907, 3.839, -7.545], [-1.95, 11.579, -7.568], [1.927, 7.728, -7.426], [1.906, 11.564, -7.553], [1.943, 3.837, -7.578], [5.816, 7.731, -7.427], [0.029, 0.004, -6.139], [0.018, 3.864, -6.17], [-3.873, 3.866, -6.193], [-3.867, 7.748, -6.156], [3.864, 3.862, -6.168], [3.87, 7.733, -6.117], [-0.028, 7.745, -6.142], [-0.015, 11.602, -6.172], [0.0, 1.935, -4.788], [0.0, 5.804, -4.788], [-3.869, 5.804, -4.788], [-3.869, 9.673, -4.788], [3.869, 5.804, -4.788], [3.869, 9.673, -4.788], [0.0, 9.673, -4.788], [0.0, 13.542, -4.788], [1.935, 13.542, -3.42], [1.935, 1.935, -3.42], [5.804, 9.673, -3.42], [-1.935, 5.804, -3.42], [-1.935, 9.673, -3.42], [-1.935, 13.542, -3.42], [1.935, 5.804, -3.42], [1.935, 9.673, -3.42], [-5.804, 7.738, -2.052], [1.935, 3.869, -2.052], [-1.935, 3.869, -2.052], [-1.935, 7.738, -2.052], [-1.935, 11.608, -2.052], [5.804, 7.738, -2.052], [1.935, 7.738, -2.052], [1.935, 11.608, -2.052], [-3.869, 3.869, -0.684], [-3.869, 7.738, -0.684], [0.0, 0.0, -0.684], [0.0, 3.869, -0.684], [0.0, 7.738, -0.684], [0.0, 11.608, -0.684], [3.869, 3.869, -0.684], [3.869, 7.738, -0.684], [-3.869, 5.804, 0.684], [-3.869, 9.673, 0.684], [0.0, 1.935, 0.684], [0.0, 5.804, 0.684], [0.0, 9.673, 0.684], [0.0, 13.542, 0.684], [3.869, 5.804, 0.684], [3.869, 9.673, 0.684], [5.804, 9.673, 2.052], [-1.935, 5.804, 2.052], [-5.804, 5.804, 2.052], [1.935, 1.935, 2.052], [1.935, 5.804, 2.052], [1.935, 9.673, 2.052], [-1.935, 9.673, 2.052], [5.804, 5.804, 2.052], [-1.935, 3.869, 3.42], [-1.935, 7.738, 3.42], [-5.804, 7.738, 3.42], [1.935, 3.869, 3.42], [1.935, 7.738, 3.42], [1.935, 11.608, 3.42], [-1.935, 11.608, 3.42], [5.804, 7.738, 3.42], [0.0, 0.0, 4.788], [0.0, 3.869, 4.788], [-3.869, 3.869, 4.788], [-3.869, 7.738, 4.788], [3.869, 3.869, 4.788], [3.869, 7.738, 4.788], [0.0, 7.738, 4.788], [0.0, 11.608, 4.788], [-0.017, 1.937, 6.177], [-0.027, 5.795, 6.18], [-3.857, 5.81, 6.157], [-3.856, 9.672, 6.149], [3.802, 5.786, 6.144], [3.882, 9.684, 6.134], [0.029, 9.682, 6.176], [-0.006, 13.537, 6.169], [-2.008, 13.514, 7.492], [1.943, 1.954, 7.497], [-1.968, 1.972, 7.548], [-1.929, 9.694, 7.524], [1.959, 13.478, 7.541], [1.993, 9.684, 7.543], [1.891, 5.796, 7.568], [-1.952, 5.796, 7.578], [5.655, 7.74, 8.848], [-5.72, 7.747, 8.863], [1.971, 7.759, 8.9], [-1.823, 7.783, 8.908], [1.908, 3.828, 8.94], [-1.936, 11.601, 8.929], [-2.052, 3.874, 8.981], [2.059, 11.585, 8.967], [-0.066, 14.456, 9.353], [-0.096, 3.952, 10.261], [-3.696, 7.751, 10.27], [0.093, 11.62, 10.245], [-3.874, 11.612, 10.305], [3.826, 7.693, 10.39], [0.092, 7.962, 10.338], [3.85, 11.471, 10.594], [-0.198, 13.667, 11.504], [0.426, 5.894, 11.424], [-6.446, 8.385, 11.562], [-3.933, 9.675, 11.718], [-3.963, 5.981, 11.77], [0.237, 9.846, 11.85], [3.822, 9.409, 12.026], [3.953, 5.612, 12.029], [-0.486, 2.613, 12.175], [1.946, 3.7, 13.113], [5.83, 7.546, 13.02], [1.911, 7.376, 13.111], [-1.817, 11.183, 13.036], [-1.539, 5.553, 13.158], [1.531, 13.368, 13.495], [-3.777, 8.089, 14.123], [-6.738, 8.286, 14.472], [-0.851, 8.17, 14.49], [1.683, 10.364, 14.584], [-1.361, 2.734, 14.874], [-3.764, 4.508, 14.97], [3.954, 8.238, 15.431], [-0.721, 12.612, 15.4], [0.951, 5.003, 15.441], [3.976, 5.203, 15.658], [-1.844, 9.854, 16.56], [-5.709, 9.862, 16.621], [6.733, 7.71, 16.522], [1.19, 7.845, 16.625], [-5.697, 5.752, 16.731], [-1.827, 5.85, 16.647], [3.943, 10.364, 17.55], [0.907, 10.64, 17.704], [-0.74, 2.804, 17.805], [3.958, 7.237, 17.845], [-1.296, 12.924, 18.506], [1.474, 5.175, 18.469], [-3.773, 11.12, 18.467], [-0.71, 7.297, 18.871], [-6.856, 7.335, 18.844], [-3.785, 7.469, 19.29], [-1.729, 4.323, 20.074], [1.927, 12.037, 20.061], [-1.304, 10.018, 20.01], [1.514, 2.323, 20.093], [2.131, 8.166, 20.144], [5.797, 8.273, 20.04], [3.986, 4.764, 21.253], [1.011, 4.989, 21.403], [-0.752, 12.574, 21.488]]}}], "notes_on_the_results": {"notes": ["in cell 1 the two interfaces together are rich in the semiconductor's anions, as the search could choose among a face's endings and add atoms; a real contact with fewer to draw on could have another barrier", "in its cell the two crystals have mixed, so the interface isn't abrupt: the barrier there is that of the mixed layer found, and not of the contact's own crystal and face, and the interface energy includes the heat of that reaction, as far as this thin cell and short search let it go", "the search could add or remove atoms at the chemical potentials given, as if from a reservoir, and the interface energy includes what that gained; had the two crystals been their only source, with pure elements left over, the same cells would give 0.67 J/m², or less if those elements reacted in turn"]}, "run_times": ["structure search with the learned potential PET-MAD (193 atoms): 697 s on 16 vCPUs (Intel Xeon).", "r²SCAN relaxation in our DFT code (193 atoms): 585 s on 16 vCPUs (Intel Xeon).", "r²SCAN single point in our DFT code (193 atoms): 260 s on 16 vCPUs (AMD EPYC)."]}